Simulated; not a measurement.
{"formula": "Ag2NiCoF7", "space_group": "Imma", "property": "electric field gradients and quadrupole couplings", "method": {"name": "r²SCAN+U (U = 2.4 eV on Ni and 2.3 eV on Co)", "program": "our DFT code", "known_error": "In our tests on 74 crystals, none a known magnet or with a U, 83 quadrupole couplings lay typically 10% from the measured ones, but small ones can be far off, and in four salts with nearly degenerate d orbitals Fe's Mössbauer splittings were mostly 1.6 to 3 times too large."}, "notes": ["The gradients are for atoms at rest. Vzz is the tensor's principal value of largest size. A coupling is the size of eQVzz/h, for the isotope's tabulated quadrupole moment Q (Stone, IAEA, INDC(NDS)-0833, 2021). A site's number counts its element's sites in the structure's order.", "The gradient at Ni is less sure than the known error says. In our repeats of gradients over 0.3 × 10²¹ V/m² that passed our other checks, our DFT code's and VASP's sizes differed by over a quarter at 17 of 48 sites of Ni and 12 of 44 of Ir, against 4% of all others.", "The remaining notes are on the crystal's structure and ground state.", "In our tests on five chlorides and bromides, the gap in r²SCAN with a U was up to 1.5 eV too narrow. We have tested no fluoride, whose gap may be several eV too narrow.", "r²SCAN+U can choose the wrong magnetic order, or give one to a crystal that really has none."], "caution": "Some of these results are doubtful; see the notes after them.", "values": {"sites": {"Ag1": {"Vzz_1e21_V_per_m2": 2.85, "asymmetry": 0.88}, "Ag2": {"Vzz_1e21_V_per_m2": 5.78, "asymmetry": 0.23}, "Ni": {"Vzz_1e21_V_per_m2": -2.56, "asymmetry": 0.07, "isotope": "61Ni", "quadrupole_coupling_size_MHz": 10.0, "highest_NQR_line_MHz": 5.02}, "Co": {"Vzz_1e21_V_per_m2": -17.7, "asymmetry": 0.84, "Vzz_axis": "at 59° to its shortest bond (to F)", "isotope": "59Co", "quadrupole_coupling_size_MHz": 179, "highest_NQR_line_MHz": 35.5}, "F1": {"Vzz_1e21_V_per_m2": 7.56, "asymmetry": 0.27}, "F2": {"Vzz_1e21_V_per_m2": 6.63, "asymmetry": 0.17}, "F3": {"Vzz_1e21_V_per_m2": 8.93, "asymmetry": 0.27}}}, "structure": {"cell": {"a": 7.311, "b": 10.306, "c": 7.546}, "sites": [["Ag", "4a", 0, 0, 0], ["Ag", "4c", 0.25, 0.25, 0.25], ["Ni", "4d", 0.25, 0.25, 0.75], ["Co", "4b", 0, 0, 0.5], ["F", "4e", 0, 0.25, 0.8502], ["F", "8h", 0, 0.0925, 0.2773], ["F", "16j", 0.194, 0.1158, 0.5674]], "relaxed_in": "r²SCAN+U (U = 2.4 eV on Ni and 2.3 eV on Co)", "starting_structure": "a guess, made by putting other elements into another crystal's structure, and relaxing or resizing it with learned potentials"}, "ground_state": {"method": "r²SCAN+U", "program": "our DFT code", "energy_above_hull_meV_per_atom": 0, "magnetic_order": "ferrimagnetic"}, "notes_on_the_results": {"notes": ["By Löwdin's projections, Co's d orbitals hold 6.75 electrons, and dxy + dx²−y² − (dxz + dyz)/2 − dz² is −0.62, with z along the axis of Vzz. These counts move charge from anions to cations, so they compare only between sites with like neighbours, and to about 0.03 electron. A positive imbalance makes Vzz more positive, but uneven p orbitals, which aren't counted, often outweigh it.", "The gradients are those of the magnetic state, whose order, uneven filling of the orbitals or slight distortion can give a site a gradient or an asymmetry that the structure's symmetry forbids. Where it makes a site's atoms differ, the largest is given. Vzz runs from +5.30 to +5.78 at Ag2, from −2.56 to −1.95 at Ni and from +8.62 to +8.93 at F3. An NQR line leaves out the hyperfine field of that order, which would split it.", "Where the asymmetry is near 1, Vzz's sign and axis say little.", "The remaining notes are on the crystal's structure and ground state.", "The electrons with a U may settle in several states, and this is the lowest that a search found in this cell."]}, "run_times": {"this_property": ["Our DFT code, r²SCAN+U single point with electric field gradients (22 atoms, 5×5×5 k-mesh, spin-polarised): 1.9 min on 16 vCPUs (Intel Xeon).", "Our DFT code, r²SCAN+U single point (22 atoms, 5×5×5 k-mesh, spin-polarised): 87 s on 16 vCPUs (Intel Xeon).", "Together these used 53 vCPU-minutes."]}}